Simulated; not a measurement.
{"formula": "HfAl3", "space_group": "I4/mmm", "property": "relaxed structure and ground state", "method": {"name": "MS2", "program": "VASP 6.6.1", "in_general": "The crystal is relaxed with density functional theory in VASP, a plane-wave PAW code, using MS2, a meta-GGA functional, with spin. DFT starts from a learned potential's guess (PET-MAD or PET-OMat) where that lies near the starting structure, and from the starting structure too where the guess goes far. A few collinear magnetic orders are tried wherever a moment survives, and the relaxation keeps the starting symmetry unless such an order lowers it. All this is at 0 K, for perfectly ordered crystals, without zero-point energy, spin–orbit coupling, a Hubbard U or long-range dispersion forces. VASP gives the energies, forces and stresses, and our own optimiser moves the atoms and the cell, with the stress corrected for the finite cutoff. In our tests, runs on one structure settled in states up to 0.17 eV per atom apart, and volumes were up to 8% too small."}, "structure": {"cell": {"a": 3.966, "c": 17.038}, "sites": [["Hf", "4e", 0, 0, 0.1193], ["Al", "4c", 0, 0.5, 0], ["Al", "4d", 0, 0.5, 0.25], ["Al", "4e", 0, 0, 0.3752]], "relaxed_in": "MS2", "starting_structure": "a calculated one from the Materials Project", "before_relaxation": {"space_group": "I4/mmm", "cell": {"a": 3.97, "c": 17.086}, "sites": [["Hf", "4e", 0, 0, 0.1194], ["Al", "4c", 0, 0.5, 0], ["Al", "4d", 0, 0.5, 0.25], ["Al", "4e", 0, 0, 0.3751]]}}, "values": {"volume_Å3_per_atom": 16.75, "density_g_per_cm3": 6.43, "formation_energy_eV_per_atom": -0.409, "band_gap_eV": 0.0, "magnetic_order": "none"}, "notes_on_the_results": {"notes": ["Relaxed HfAl₃: space group I4/mmm, 8 atoms in the primitive cell, 16.75 Å³ per atom, 6.43 g/cm³", "Neighbours: Hf has 12 Al (4 at 2.81, 4 at 2.84 and 4 at 2.98 Å) [cuboctahedron]. Al1 has 8 Al (4 at 2.80 and 4 at 2.91 Å) and 4 Hf at 2.84 Å [cuboctahedron]. Al2 has 8 Al (4 at 2.80 and 4 at 2.91 Å) and 4 Hf at 2.98 Å [cuboctahedron]. Al3 has 4 Hf at 2.81 Å and 8 Al at 2.91 Å [cuboctahedron]. The shortest Hf–Hf distance is 3.97 Å.", "Formation energy: −0.409 eV per atom, from hcp Hf (space group P6_3/mmc) and fcc Al (space group Fm-3m).", "Magnetism: no moments survive from a start with parallel spins.", "Band gap (MS2): none, so it is a metal. The density of states at the Fermi level, averaged over about 0.1 eV, is 0.26 per eV per atom."]}, "run_times": {"this_calculation": ["The learned potential PET-MAD, first guess at the structure, which DFT may not use (8 atoms): 7 s on 4 vCPUs (AMD EPYC).", "VASP, MS2 single point, 2 runs (8 atoms): 73 s (75 k-points, spin-polarised, light settings) and 96 s (400 k-points) on 4 vCPUs (Intel Xeon).", "The learned potential PET-OMat, finite-difference Hessian to precondition DFT's relaxation, 2 runs (8 atoms): 8 to 11 s each on 4 vCPUs.", "VASP, MS2 relaxation (8 atoms, 144 k-points, 3 steps): 2.5 min on 4 vCPUs (Intel Xeon).", "VASP, MS2 relaxation (8 atoms, 400 k-points, 3 steps): 97 s on 16 vCPUs (AMD EPYC).", "VASP, MS2 single point with band energies (8 atoms, 400 k-points, bands at 87 k-points): 3.9 min on 4 vCPUs (AMD EPYC).", "Together these used 65 vCPU-minutes."]}}